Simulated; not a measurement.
{"formula": "Cs3Mn2Br8", "space_group": "R-3m", "property": "Bader charges", "method": {"name": "r²SCAN+U+rVV10 (U = 1.7 eV on Mn), with Bader's analysis of the density", "program": "our DFT code", "known_error": "In our tests on over 100 crystals, our DFT code's and VASP's mean charges of an element differed by 0.01 e in the median, and by about 0.3 e at most, in perchlorates, where our DFT code's match a calculation with all the electrons."}, "notes": ["Sites are numbered by element in the order of the structure's list, and are given only where an element's atoms differ by 0.05 e or more.", "A Bader charge is not an oxidation state: in a salt it's usually smaller, and in an alloy it also counts how the atoms share the space.", "Our own script averages the atoms' charges, and gives any maximum of the density on a bond between two like atoms of a non-metal or metalloid to those atoms.", "Electrons between the atoms, as in an electride, count as an atom's unless the density has a maximum there.", "The remaining notes are on the crystal's structure and ground state.", "r²SCAN+U+rVV10 can choose the wrong magnetic order, or give one to a crystal that really has none."], "caution": "The crystal's structure or ground state is in some doubt; see the notes after the results.", "values": {"mean_charges_e": {"Cs": 0.86, "Mn": 1.32, "Br": -0.65}, "charges_of_unlike_sites_e": {"Br1": -0.7, "Br2": -0.64}, "mean_basin_volumes_Å3": {"Cs": 39.2, "Mn": 14.1, "Br": 42.0}}, "structure": {"cell": {"a": 7.456, "c": 30.054}, "sites": [["Cs", "3a", 0, 0, 0], ["Cs", "6c", 0, 0, 0.2067], ["Mn", "6c", 0, 0, 0.4045], ["Br", "6c", 0, 0, 0.323], ["Br", "18h", 0.1593, 0.8407, 0.1039]], "relaxed_in": "r²SCAN+U+rVV10 (U = 1.7 eV on Mn)", "starting_structure": "a calculated one from the Alexandria database"}, "ground_state": {"method": "r²SCAN+U+rVV10", "program": "our DFT code", "energy_above_hull_meV_per_atom": 81, "magnetic_order": "ferromagnetic", "kind_of_order_is_decided_in_this_method": false}, "notes_on_the_results": {"notes": ["The remaining notes are on the crystal's structure and ground state.", "The magnetic order is undecided, since the lowest states are too close to rank with confidence.", "The Mn ions lie on a symmetry axis and, by a rough count from the net moment, may have their d level partly filled. Uniform strains that split it led to no clearly lower state, but no run started from a Jahn–Teller distortion that alternates from ion to ion. So r²SCAN+U+rVV10 could have missed a gap that needs such a distortion, or an order of the orbitals or charges.", "The crystal comes out as a metal with its U, which suits insulators: a U favours moments, and an order of charges or orbitals that would open a gap can be missed."]}, "run_times": {"this_property": ["Our DFT code, r²SCAN+U+rVV10 single point with Bader charges (13 atoms, 196 k-points, spin-polarised): 55 s on 16 vCPUs (Intel Xeon)."]}}